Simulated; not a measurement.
{"formula": "Hf5ZrAl3", "space_group": "P6_3/mcm", "property": "orbital make-up of the electronic states", "method": {"name": "r²SCAN, with Löwdin's projections of the states", "program": "our DFT code", "known_error": "In our tests on 61 crystals, our DFT code and VASP agreed within 0.05 eV on a centre and 1 point on a share nine times in ten, but another choice of orbitals often changes a share by 10 to 60% of itself, and typically moves a centre by 0.1 eV, or by 0.3 for an early metal's d and 0.7 for a metal's p."}, "notes": ["Our DFT code projects the states on free atoms' orbitals, made orthogonal by Löwdin's method, and our own script averages over energy, so counts and shares are approximate.", "A shell's centre is the mean energy of the middle 80% of its filled states, over all its element's atoms, and its marks are the means around their 10% and 90% points. Its count includes its share of the bonds, so a formally empty shell has one too.", "Energies are from the Fermi level, and states are counted down to −17 eV. A shell may have gaps between its marks, so its centre is a mean and needn't be a level. Weight in a distant band can pull a mark far out, and the centre too.", "Densities of states are of both spins, and are converged to about 5%, except beside narrow peaks and in dips. Those at the Fermi level are averaged over about 0.1 eV, so beside a steep edge they take in its tail.", "The rest of the states lies in shells that aren't named, such as most elements' outer s, or in no orbital, as between the atoms. Most metals' empty p shells aren't projected on, so their neighbours' counts and shares take in part of that weight.", "These states are calculated without spin–orbit coupling, which would split Hf 5d."], "structure": {"cell": {"a": 8.366, "c": 5.898}, "sites": [["Hf", "4d", "1/3", "2/3", 0], ["Hf", "6g", 0.333, 0, 0.25], ["Zr", "2b", 0, 0, 0], ["Al", "6g", 0.665, 0, 0.25]], "relaxed_in": "r²SCAN", "starting_structure": "a calculated one from the Alexandria database"}, "values": {"filled_shells": {"Hf 5d": {"electrons_per_atom": 3.1, "centre_eV": -1.64, "lower_mark_eV": -4.4, "upper_mark_eV": -0.3}, "Zr 4d": {"electrons_per_atom": 3.1, "centre_eV": -1.47, "lower_mark_eV": -4.0, "upper_mark_eV": -0.3}, "Al 3p": {"electrons_per_atom": 2.4, "centre_eV": -2.32, "lower_mark_eV": -4.9, "upper_mark_eV": -0.7}}, "states_at_the_fermi_level_per_eV_per_atom": 0.79, "mean_states_per_eV_per_atom_in_ranges_from_the_fermi_level": {"−1.5 to 0 eV": 0.93, "−0.3 to 0 eV": 0.85, "0 to 0.3 eV": 0.82, "0 to 1.5 eV": 0.56}, "shares_at_the_fermi_level_percent": {"Hf 5d": 69, "Zr 4d": 15, "Al 3p": 9, "the rest": 7}, "states_at_the_fermi_level_per_eV_per_atom_of_its_element": {"Hf 5d": 0.98, "Zr 4d": 1.06, "Al 3p": 0.2}}, "ground_state": {"method": "r²SCAN", "program": "our DFT code", "energy_above_hull_meV_per_atom": 44, "magnetic_order": "none"}, "notes_on_the_results": {"notes": ["Within 1.5 eV of the Fermi level the density of states, per eV and atom and averaged over about 0.1 eV, is highest (1.49) at the lower end of that range. Within 1.5 eV of the Fermi level it is lowest (0.13) at +0.55 eV."]}, "run_times": {"this_property": ["Our DFT code, r²SCAN single point with density of states (18 atoms, 150 k-points, 891-point k-mesh for the density of states): 19 s on 16 vCPUs (AMD EPYC)."]}}